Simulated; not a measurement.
{"formula": "FeAm4OS6", "space_group": "P6_3mc", "property": "Mössbauer parameters", "of": {"nucleus": "57Fe"}, "method": {"name": "r²SCAN", "program": "dft"}, "notes": ["The parameters are for atoms at rest. Velocities are for the γ ray of 14.41 keV. The splitting has the sign of eQVzz, for the excited level's tabulated quadrupole moment Q of +160 mb (Stone, IAEA, INDC(NDS)-0833, 2021).", "The isomer shift is against α-iron, at room temperature, from the density at the nucleus by a straight line that is fitted to the measured shifts of 37 sites. It puts iron(III) oxides about 0.1 mm/s too high, and high-spin iron(II) salts as much too low. A negative field opposes the moment. The field isn't given as a value for a crystal with a gap, or with O, S, F, Cl or Br, since in high-spin iron(III) salts the functional gives only about 55% of the measured one, and in high-spin iron(II) salts the orbital and dipolar parts, which are left out, can cancel most of it.", "Spin–orbit coupling is left out, which can move the gradients at and beside Am. In our tests it moved some heavy elements' by next to nothing, and Bi's in Bi₂Se₃ by over half.", "The gradients are those of the magnetic state, whose order, uneven filling of the orbitals or slight distortion can give a site a gradient or an asymmetry that the structure's symmetry forbids.", "The remaining notes are on the crystal's structure and ground state.", "Nearly all the compounds of Am from which the hull is built are copies of like elements' compounds, so a missing competing phase is likelier than usual.", "A partly filled 5f shell has several states in r²SCAN, and a calculation can end in one that is up to 0.1 eV per atom above the lowest, with another gap and another ranking of the magnetic orders. In our tests against measurement, r²SCAN bound trivalent americium too weakly, by about 0.8 eV for each Am atom, and tetravalent by 0.4. So it can make americium divalent where it really isn't.", "The ground state's moments on americium are the spins alone, without the orbital moments that spin–orbit coupling brings. In trivalent americium, the usual kind, the orbital moment cancels the spin, so americium may really have no moment.", "r²SCAN puts the filled 5f levels of americium too high and the empty ones too low, which can close a gap, and then makes its magnetic order unreliable.", "Without a U, r²SCAN can turn an insulating sulfide or selenide with moments into a metal, as r²SCAN did GaV₄S₈ in our tests, though most such metals had no gap in HSE06 either.", "r²SCAN can give a metal moments that are too large, or that the real one lacks, and can choose the wrong order."], "caution": "The crystal's structure or ground state is in some doubt; see the notes after the results.", "structure": {"cell": {"a": 9.241, "c": 6.609}, "sites": [["Fe", "2a", 0, 0, 0], ["Am", "2b", "1/3", "2/3", 0.2159], ["Am", "6c", 0.1984, 0.8016, 0.6852], ["O", "2b", "1/3", "2/3", 0.5659], ["S", "6c", 0.1207, 0.8793, 0.2887], ["S", "6c", 0.4706, 0.5294, 0.9646]], "relaxed_in": "r²SCAN", "starting_structure": "a guess, made by putting other elements into another crystal's structure, with its cell estimated from like compounds, by learned potentials and a fit to DFT's volumes"}, "values": {"sites": {"Fe": {"isomer_shift_mm_per_s": 0.62, "quadrupole_splitting_mm_per_s": 0.17, "Vzz_1e21_V_per_m2": 1.03, "asymmetry": 0, "Vzz_axis": "along c", "contact_hyperfine_field_T": null, "spin_moment_in_atomic_sphere_μB": 3.57}}}, "ground_state": {"method": "r²SCAN", "program": "dft", "energy_above_hull_meV_per_atom": 77, "magnetic_order": "ferrimagnetic"}, "notes_on_the_results": {"notes": ["At Fe the calculation gives a contact hyperfine field of −17.1 T.", "By Löwdin's projections, Fe's d orbitals hold 6.30 electrons, and dxy + dx²−y² − (dxz + dyz)/2 − dz² is +0.01, with z along the axis of Vzz. These counts move charge from anions to cations, so they compare only between sites with like neighbours, and to about 0.03 electron. A positive imbalance makes Vzz more positive, but uneven p orbitals, which aren't counted, often outweigh it.", "The remaining notes are on the crystal's structure and ground state.", "Spin–orbit coupling takes the ground state's density of states at the Fermi level from 0.90 to 1.10 per eV per atom. So large a change may come from a sharp peak, and is then unreliable."]}, "run_times": {"this_property": ["r²SCAN single point with electric field gradients, 2 runs (24 atoms, spin-polarised): 4.5 min (216 k-points) and 9.6 min (490 k-points) on 16 vCPUs (Intel Xeon).", "r²SCAN single point (24 atoms, 216 k-points, spin-polarised): 1.7 min on 16 vCPUs (AMD EPYC).", "Together these used 4.2 vCPU-hours."]}}